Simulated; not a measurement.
{"formula": "C3H12NNaO8P2", "space_group": "P-1", "property": "point defect", "of": {"defect": "N vacancy"}, "method": {"name": "DD-RSH-CAM supercell at one k-point, with the atoms held where r²SCAN+rVV10 left them after a search in PBEsol, and corrected for its size", "program": "VASP 6.6.1, with our DFT code for the band gap and the permittivities, and pydefect 0.10.1 for the correction", "known_error": "Seven anion vacancies' levels were 0.2 eV from measured ones on average."}, "notes": ["Charges from +3 to −1 were calculated, in a supercell of 108 atoms whose images lie 9.7 Å apart. There, at one mean-value k-point, away from Γ, VASP relaxed 17 defect structures with PBEsol, and then, with r²SCAN+rVV10, the best at each charge that the defect held. A relaxation stops, often at its first step in the second functional, once it is predicted to gain under 4 meV more in the first or 8 meV in the second, and that gain is counted. One that runs out of steps may have up to 50 meV left. The size correction (after Kumagai and Oba) uses a static permittivity of 4.3 to 5.6 by axis.", "Only the nearest neighbours are listed, so longer bonds may be left out.", "In our tests on nine oxides of Zn, Cd or main-group metals, DD-RSH-CAM's gap was always wider than the measured one, by 0.7 eV on average. So this gap may be too wide, and levels may lie nearer one edge or both than is given.", "The remaining notes are on the crystal's structure and ground state.", "The gap in r²SCAN+rVV10 is typically 20 to 30% too narrow, by our tests."], "caution": "Some of these results are doubtful; see the notes after them.", "values": {"host_band_gap_eV": 9.36, "stable_charges": null, "transition_levels": [{"charges": "+3/+1", "above_valence_band_eV": null, "below_conduction_band_eV": null}, {"charges": "+1/-1", "above_valence_band_eV": null, "below_conduction_band_eV": null}]}, "structure": {"cell": {"a": 5.827, "b": 9.062, "c": 9.229, "alpha": 85.86, "beta": 77.03, "gamma": 87.71}, "sites": [["Na", "2i", 0.2012, 0.3996, 0.3808], ["C", "2i", 0.1155, 0.0143, 0.8091], ["C", "2i", 0.1696, 0.9446, 0.6597], ["C", "2i", 0.3363, 0.8088, 0.6459], ["P", "2i", 0.2363, 0.6614, 0.7929], ["P", "2i", 0.3518, 0.744, 0.457], ["O", "2i", 0.0177, 0.3701, 0.1955], ["O", "2i", 0.1587, 0.6387, 0.4594], ["O", "2i", 0.261, 0.7279, 0.942], ["O", "2i", 0.3567, 0.8772, 0.3472], ["O", "2i", 0.3603, 0.2997, 0.9727], ["O", "2i", 0.3962, 0.3389, 0.5783], ["O", "2i", 0.4133, 0.5331, 0.7595], ["O", "2i", 0.4305, 0.1597, 0.3411], ["N", "2i", 0.0133, 0.1656, 0.7876], ["H", "2i", -0.0154, 0.9519, 0.8908], ["H", "2i", 0.0045, 0.9144, 0.6333], ["H", "2i", 0.0432, 0.785, 0.113], ["H", "2i", 0.1352, 0.2316, 0.7167], ["H", "2i", 0.1321, 0.8414, 0.2604], ["H", "2i", 0.2483, 0.0284, 0.5735], ["H", "2i", 0.2291, 0.3285, 0.0559], ["H", "2i", 0.2725, 0.0255, 0.8525], ["H", "2i", 0.3809, 0.3856, 0.9002], ["H", "2i", 0.4251, 0.7161, 0.9705], ["H", "2i", 0.3958, 0.4235, 0.6462], ["H", "2i", 0.4124, 0.0509, 0.3424]], "relaxed_in": "r²SCAN+rVV10", "starting_structure": "a measured one from the Crystallography Open Database"}, "ground_state": {"method": "r²SCAN+rVV10", "program": "our DFT code", "energy_above_hull_meV_per_atom": 109, "magnetic_order": "none"}, "notes_on_the_results": {"notes": ["VASP then ran DD-RSH-CAM on five of the defect's structures and on the perfect cell, with the atoms held. Those are the states that were stable in r²SCAN or might become so, and the hybrid hasn't tested any other charge. The valence-band top is the perfect cell's highest level, moved by r²SCAN's step from its k-point to the true top, and the gap of 9.4 eV is DD-RSH-CAM's by our DFT code. DD-RSH-CAM's share of exact exchange falls from 100% at short range to 41% at long range, which is the inverse of the crystal's electronic permittivity, and is half way between at 0.4 Å.", "The study in r²SCAN has these doubts. At a charge of +3, but for the move of the valence-band top to HSE06's, holes are bound hardly more deeply than in the perfect crystal, if at all, and may lie on the host. So that charge isn't counted. Whether a charge more positive than +1 is stable isn't known, since that turns on an energy that this method can't give. The hybrid ran only on its structures, so a level beside a charge of +3 isn't settled here either.", "As the Fermi level rises through the gap, the defect's charge seems to go from +3 to +1, then −1. (+3/+1) isn't settled: at a charge of +2, its electron might trap itself in so polar a crystal, and no distortion that would trap it was calculated. Whatever that state's energy, the charges +3 and +1 cross 2.18 eV above the valence-band top and 7.18 eV below the conduction-band bottom. The charge of +1 may not be stable at all, since the state at a charge of +2 may lie lower. (+1/−1) isn't settled, and came out 4.55 eV above the valence-band top and 4.81 eV below the conduction-band bottom. It takes more than one electron at once (negative U), and there the charge 0 lies 1.94 eV higher.", "Counting from the valence-band top, the study from r²SCAN+rVV10's energies, in HSE06's gap of 6.7 eV, has (+3/+1) unsettled at 0.45 eV; (+1/−1) at 2.58 eV. That puts (+1/−1) 4.09 eV below HSE06's conduction-band bottom. Not all of that study's levels are settled.", "At a charge of +1, one H atom nearby moves 1.1 Å, into the empty site, and then has 1 C at 1.10 Å, while 2 other H atoms move 0.8 to 1.0 Å away from the site, and 6 atoms have between them formed 2 H–O bonds of 0.97 Å and 1 C–H bond of 1.10 Å. At a charge of −1, one H atom nearby moves 1.7 Å, and then has 1 H at 0.74 Å, while 2 other H atoms move 1.5 to 1.6 Å, and 4 atoms have between them formed 1 H–H bond of 0.74 Å and 1 C–H bond of 1.09 Å. At a charge of +3, one H atom nearby moves 1.0 Å away from the site, and then has 1 O at 0.97 Å, while 6 other H atoms move 0.5 to 0.9 Å, and 6 atoms have between them formed 2 H–O bonds of 0.97 Å and 1 C–H bond of 1.10 Å.", "At a charge of +1, DD-RSH-CAM leaves a force of 2.1 eV/Å, net of any in the perfect cell, on an atom, so that state might gain up to some tenths of an eV by relaxing."]}, "run_times": {"this_property": ["Our DFT code, r²SCAN DFPT permittivity and Born charges with their ground state (54 atoms, 24 k-points, further k-points of its own for the field's response): 65 s on 16 vCPUs (AMD EPYC).", "Our DFT code, RPA@r²SCAN dielectric matrix at one q-point with its ground state (54 atoms, 2 k-points, 1,975 empty bands, 150 eV screening cutoff): 2.5 min on 16 vCPUs (Intel Xeon).", "Our DFT code, DD-RSH-CAM single point (54 atoms, 12 k-points): 99 s on 16 vCPUs (AMD EPYC).", "Our DFT code, r²SCAN single point, 2 runs (54 atoms): 8 s (24 k-points) and 18 s (84 k-points) on 16 vCPUs (AMD EPYC).", "Our DFT code, r²SCAN single point with band energies, 2 runs (54 atoms, 24 k-points): 17 s (bands at 29 k-points) and 20 s (bands at 85 k-points) on 16 vCPUs (AMD EPYC).", "Our DFT code, HSE06 single point (54 atoms, 12 k-points): 1.9 min on 16 vCPUs (AMD EPYC).", "Our DFT code, r²SCAN single point with band energies (54 atoms, 40 k-points, bands at 4 k-points): 12 s on 16 vCPUs (AMD EPYC).", "Our DFT code, r²SCAN DFPT Γ-point phonons, permittivity and Born charges with their ground state (54 atoms, 24 k-points, further k-points of its own for the field's response): 2.5 min on 16 vCPUs (AMD EPYC).", "pydefect, finite-size charge corrections, 44 runs: 2 to 5 s each on 4 vCPUs, summing to 2.1 min.", "Its runs, timed or not, include those on the perfect crystal, and the semilocal search for the defect's structures."]}}